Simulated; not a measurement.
{"formula": "La6Ge2BiTe3", "space_group": "C2/m", "property": "electric field gradients and quadrupole couplings", "method": {"name": "r²SCAN+rVV10", "program": "dft", "known_error": "In our tests on 74 crystals, 83 quadrupole couplings of various elements lay typically 10% from the measured ones, and within 25% four times in five, though small ones can be far off."}, "notes": ["The gradients are for atoms at rest. Vzz is the tensor's principal value of largest size. A coupling is the size of eQVzz/h, for the isotope's tabulated quadrupole moment Q (Stone, IAEA, INDC(NDS)-0833, 2021, and for Bi arXiv:2503.19488). A site's number counts its element's sites in the structure's order. The gradients are calculated with harder PAW data than usual, which can change the gradients at elements other than Bi by about a tenth.", "Spin–orbit coupling is left out, which can move the gradients at and beside Bi and Te. In our tests it moved some heavy elements' by next to nothing, and Bi's in Bi₂Se₃ by over half."], "caution": "Some of these results are doubtful; see the notes after them.", "values": {"sites": {"La1": {"Vzz_1e21_V_per_m2": 1.3, "asymmetry": 0.43, "isotope": "139La", "quadrupole_coupling_size_MHz": 6.47, "highest_NQR_line_MHz": 1.36}, "La2": {"Vzz_1e21_V_per_m2": 1.02, "asymmetry": 0.35, "isotope": "139La", "quadrupole_coupling_size_MHz": 5.06, "highest_NQR_line_MHz": 1.07}, "La3": {"Vzz_1e21_V_per_m2": -1.67, "asymmetry": 0.05, "isotope": "139La", "quadrupole_coupling_size_MHz": 8.31, "highest_NQR_line_MHz": 1.78}, "Ge": {"Vzz_1e21_V_per_m2": 1.17, "asymmetry": 0.17, "isotope": "73Ge", "quadrupole_coupling_size_MHz": 5.57, "highest_NQR_line_MHz": 0.926}, "Bi": {"Vzz_1e21_V_per_m2": 5.84, "asymmetry": 0.29, "Vzz_axis": "at 58° to its shortest bond (to La)", "isotope": "209Bi", "quadrupole_coupling_size_MHz": 59.6, "highest_NQR_line_MHz": 9.87}, "Te1": {"Vzz_1e21_V_per_m2": -1.73, "asymmetry": 0.81}, "Te2": {"Vzz_1e21_V_per_m2": -1.82, "asymmetry": 0.09}}}, "structure": {"cell": {"a": 19.874, "b": 4.529, "c": 9.168, "beta": 103.61}, "sites": [["La", "4i", 0.1684, 0, 0.1055], ["La", "4i", 0.1729, 0, 0.5696], ["La", "4i", 0.4907, 0, 0.7462], ["Ge", "4i", 0.3326, 0, 0.6658], ["Bi", "2a", 0, 0, 0], ["Te", "2c", 0, 0, 0.5], ["Te", "4i", 0.3367, 0, 0.1665]], "relaxed_in": "r²SCAN+rVV10", "starting_structure": "a calculated one from the Alexandria database"}, "ground_state": {"method": "r²SCAN+rVV10", "program": "dft", "energy_above_hull_meV_per_atom": 3, "magnetic_order": "none"}, "notes_on_the_results": {"notes": ["By Löwdin's projections, Bi's p orbital along the axis of Vzz holds 1.29 electrons, and the two across it 1.28 each on average. These counts move charge from anions to cations, so they compare only between sites with like neighbours, and to about 0.03 electron. In our tests an imbalance of under 0.2 electron followed the gradient poorly.", "At La1, La2, La3, Ge, Te1 and Te2, a coarser mesh of k-points may change the gradient by up to a quarter, or by 0.04 × 10²¹ V/m² where it is small.", "Where the asymmetry is near 1, Vzz's sign and axis say little."]}, "run_times": {"this_property": ["r²SCAN+rVV10 single point with electric field gradients, 2 runs (12 atoms, 800 eV cutoff): 62 s (240 k-points) and 1.7 min (525 k-points) on 16 vCPUs (AMD EPYC).", "r²SCAN+rVV10 single point (12 atoms, 240 k-points): 34 s on 16 vCPUs (AMD EPYC).", "Together these used 53 vCPU-minutes."]}}